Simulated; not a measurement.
{"material": "amorphous SiO₂/largely crystalline HfO₂ with an oxide layer of 50% In and 50% Nd", "family": "dipole layers between amorphous silica and largely crystalline hafnia", "design": {"dopant": "Nd", "codopant": "In", "share": 50}, "added_cations_1e14_per_cm2": {"In": 3.63, "Nd": 3.63}, "method": "Learned potentials made this structure. NEP89 quenched the two films, and PET-MAD relaxed them, and then, with every mass set to 25 u, melted the middle of the stack at 5000 K, held it at 3200 K for 4.5 ps, cooled it to 1400 K in 9 ps and then to 100 K, and relaxed it. r²SCAN in our DFT code at 500 eV (PAW, Γ point, dipole correction) then relaxed it for up to 12 steps, towards 0.12 eV/Å. Atoms tagged 0 stayed where the potentials put them, and those tagged 2 moved as one body. The undoped stacks' and crystalline oxides' values were calculated beforehand in our DFT code, with the same PAW files. A threshold shift is the vacuum step of a blank, which is the same stack with a layer of HfO₂, less this stack's. The learned potential is poor for open 4f shells, so it melted La in place of Nd, and only the DFT relaxation tells the two apart. There Nd is trivalent, with its 4f electrons held in the core, so their levels are left out of the gap.", "check_against_measurements": "This method missed its check: for six elements, differences between mean shifts were 0.32 V off, where 0.25 was allowed and predicting no change gives 0.44. That supports a large change's direction, and not its size. The other quantities are unchecked. No measured shift was compared for In. No measured shift was compared for Nd.", "limits": "There is no silicon channel, gate metal or fixed charge, and the layer was put at the interface by hand. The potentials have no explicit long-range electrostatics. PET-MAD's energies favour large dipoles more than r²SCAN's do, so it probably exaggerates differences between layers. The slab's free faces can set its gap. The melt's height is fixed by an assumed volume for each oxide, which the added thickness mostly repeats.", "note": "This is one small glass. Its step scatters from glass to glass by 0.6 to 1.2 V, depending on the layer, so only the mean of many is a prediction. A state's shares are as our DFT code divides it among the atoms, and another division would give other shares.", "caution": "Some of these results are doubtful; see the notes after them.", "zero_of_the_shifts": "The blank only adds HfO₂ to HfO₂, which should shift nothing, yet its vacuum step lies 0.26 ± 0.05 V from that of the stack with no layer, for an unknown cause. So the zero of these shifts is unsure by about that much, and those from the blank were mostly more negative than the measured ones.", "threshold_shift_of_all_cells_V": {"mean": -0.443, "standard_error": 0.072, "cells": 127, "mean_from_the_stack_with_no_layer": -0.181}, "r2SCAN": {"vacuum_step_hafnia_less_silica_eV": -1.086, "slab_gap_eV": 3.326, "highest_filled_state_shares": {"O": 0.95, "Si": 0.0, "Hf": 0.01, "Nd": 0.03, "In": 0.01}, "lowest_empty_state_shares": {"O": 0.56, "Si": 0.07, "Hf": 0.01, "Nd": 0.01, "In": 0.35}, "threshold_shift_V": -0.913, "largest_force_left_eV_per_angstrom": 0.116, "dopants": {"In": {"effective_coordination_number": 4.4, "oxygen_bond_angstrom": 2.095, "share_of_its_oxygens_on_Si": 0.41, "share_of_its_oxygens_on_Hf": 0.59}, "Nd": {"effective_coordination_number": 5.51, "oxygen_bond_angstrom": 2.405, "share_of_its_oxygens_on_Si": 0.41, "share_of_its_oxygens_on_Hf": 0.53}}, "Si_O_Si_bridges": 42, "oxygens_on_one_Si": 12, "O_O_bonds": 0}, "HSE06_on_that_structure": {"vacuum_step_hafnia_less_silica_eV": -1.194, "slab_gap_eV": 4.456}, "structure_from_the_learned_potentials": {"cell_angstrom": [10.5, 10.5, 29.0], "elements": "O O O O Si O O Si O O O Si O O Si O O Si O O O O O O O O O O Si O Si O Si O O Si O Si O O O O Si O Si O O Si O O Si Si Si O O Si O O O O O Si Si O Si Si O Si Si Si O O O O O O O O O O O Hf Hf O Hf Hf O O O O O O O O O O O O O Hf O Hf O Hf O O O Hf O O O O Hf O O O O O Hf O Hf O Hf Hf Hf Hf Hf Hf Hf Hf O O O Hf Hf O O Hf O O O Hf O Hf O Nd In In Nd O In O In O O Nd O O O O O O Nd O", "tags": "10111101010011110011001101001001100010001001010101010111000000010100100111211111222121211122212122222212121112221111221211211111212212222222111211111111111111111111", "positions_angstrom": [[1.354, 1.77, 10.059], [8.316, 8.392, 5.453], [7.686, 2.598, 12.752], [3.535, 9.139, 14.179], [2.753, 1.935, 10.9], [7.611, 6.232, 12.888], [6.318, 6.711, 5.275], [3.698, 7.92, 13.119], [1.421, 1.264, 5.529], [7.468, 9.477, 12.311], [6.534, 1.057, 5.954], [5.37, 5.598, 5.966], [3.798, 0.796, 10.355], [4.567, 5.352, 9.644], [8.969, 9.651, 12.957], [2.491, 2.028, 12.477], [9.181, 1.003, 5.595], [1.27, 0.757, 8.826], [0.899, 5.964, 15.6], [9.3, 0.678, 13.393], [0.269, 9.429, 5.729], [5.67, 9.144, 5.761], [6.799, 7.346, 10.706], [3.059, 7.34, 9.163], [2.613, 5.385, 7.57], [6.922, 4.626, 11.045], [7.86, 4.992, 8.131], [8.038, 2.604, 7.311], [3.799, 4.706, 10.903], [3.978, 0.631, 5.73], [2.709, 4.539, 6.185], [8.974, 6.034, 10.243], [2.27, 7.226, 10.588], [3.137, 3.019, 6.483], [5.168, 0.045, 8.027], [8.206, 8.943, 8.354], [0.923, 9.844, 9.569], [0.126, 0.5, 6.112], [1.202, 4.577, 5.593], [2.591, 0.856, 7.899], [3.326, 3.314, 10.306], [9.595, 8.329, 7.775], [6.825, 8.054, 6.036], [2.932, 8.225, 11.694], [2.78, 1.459, 6.398], [5.632, 9.562, 10.412], [8.992, 4.563, 5.791], [7.657, 6.079, 11.223], [10.44, 6.802, 5.801], [6.315, 1.577, 9.89], [10.389, 5.257, 6.274], [10.372, 8.919, 10.368], [3.793, 6.082, 8.41], [10.193, 9.347, 11.93], [9.395, 3.513, 9.716], [6.304, 8.648, 11.524], [3.939, 5.173, 5.298], [8.042, 10.459, 7.788], [7.034, 8.044, 7.665], [0.086, 0.824, 7.725], [4.993, 6.322, 7.367], [9.786, 8.22, 6.16], [7.77, 4.099, 6.781], [8.778, 9.019, 9.888], [9.235, 4.966, 9.0], [5.222, 0.435, 9.632], [6.305, 4.276, 6.123], [5.329, 0.082, 6.404], [8.834, 2.186, 13.9], [7.97, 1.132, 6.676], [10.423, 5.112, 7.908], [2.457, 5.673, 11.147], [0.593, 9.647, 15.29], [10.373, 3.476, 20.049], [5.729, 7.106, 23.671], [6.426, 9.333, 15.484], [5.049, 8.921, 18.056], [10.079, 8.179, 17.641], [2.928, 8.06, 16.997], [8.911, 8.54, 14.129], [8.492, 1.854, 21.909], [1.772, 8.851, 23.297], [4.358, 0.103, 22.198], [3.157, 6.575, 13.746], [9.605, 3.604, 22.198], [8.28, 6.917, 18.201], [5.77, 5.349, 21.715], [1.7, 9.885, 19.21], [6.774, 5.302, 17.993], [9.666, 7.032, 20.059], [8.171, 7.1, 23.723], [2.919, 0.102, 23.722], [3.243, 5.353, 21.91], [4.184, 5.72, 18.055], [0.478, 7.104, 23.669], [3.64, 0.458, 16.169], [5.729, 3.602, 23.673], [0.521, 8.85, 21.712], [2.919, 3.602, 23.725], [1.771, 5.352, 23.297], [8.17, 0.102, 23.722], [7.024, 8.851, 23.299], [4.425, 10.406, 20.072], [1.772, 1.85, 23.298], [1.704, 7.065, 19.108], [0.52, 5.353, 21.711], [8.047, 9.041, 18.67], [0.011, 8.833, 19.453], [6.584, 0.75, 18.879], [3.242, 1.854, 21.909], [8.494, 8.852, 21.908], [8.491, 5.353, 21.907], [7.036, 7.598, 14.686], [10.205, 1.747, 17.818], [4.342, 7.278, 20.14], [4.434, 4.489, 12.375], [8.17, 3.604, 23.725], [5.77, 1.844, 21.715], [0.739, 1.658, 19.508], [0.519, 1.843, 21.713], [2.449, 6.026, 17.031], [5.024, 2.882, 17.518], [7.022, 1.85, 23.299], [6.251, 9.212, 19.618], [5.438, 4.894, 16.486], [5.484, 5.624, 19.568], [0.426, 5.354, 19.515], [4.887, 1.858, 19.316], [4.357, 3.603, 22.202], [4.469, 9.183, 16.047], [2.919, 7.102, 23.723], [5.77, 8.85, 21.715], [5.457, 6.813, 15.623], [9.608, 0.103, 22.196], [7.022, 5.352, 23.3], [3.242, 8.852, 21.908], [0.479, 3.604, 23.667], [4.357, 7.104, 22.199], [5.73, 0.103, 23.671], [0.478, 0.102, 23.669], [9.841, 0.163, 20.041], [3.178, 8.55, 19.002], [4.819, 3.692, 20.115], [9.608, 7.103, 22.196], [2.726, 1.937, 18.908], [10.094, 3.691, 16.373], [6.405, 4.321, 13.082], [3.092, 2.454, 16.877], [8.269, 0.422, 17.255], [10.023, 3.283, 13.951], [7.768, 2.735, 10.577], [6.853, 7.161, 19.686], [10.356, 7.805, 15.597], [0.688, 7.507, 10.415], [3.452, 4.645, 15.836], [2.192, 4.497, 13.793], [9.509, 5.334, 18.121], [8.406, 1.995, 15.473], [1.524, 4.541, 18.004], [5.355, 8.048, 12.755], [8.254, 6.987, 16.121], [6.501, 4.188, 15.039], [1.856, 0.499, 14.305], [1.647, 2.659, 15.474]]}, "structure_after_r2SCAN": {"cell_angstrom": [10.5, 10.5, 29.0], "elements": "O O O O Si O O Si O O O Si O O Si O O Si O O O O O O O O O O Si O Si O Si O O Si O Si O O O O Si O Si O O Si O O Si Si Si O O Si O O O O O Si Si O Si Si O Si Si Si O O O O O O O O O O O Hf Hf O Hf Hf O O O O O O O O O O O O O Hf O Hf O Hf O O O Hf O O O O Hf O O O O O Hf O Hf O Hf Hf Hf Hf Hf Hf Hf Hf O O O Hf Hf O O Hf O O O Hf O Hf O Nd In In Nd O In O In O O Nd O O O O O O Nd O", "tags": "10111101010011110011001101001001100010001001010101010111000000010100100111211111222121211122212122222212121112221111221211211111212212222222111211111111111111111111", "positions_angstrom": [[1.318, 1.776, 10.052], [8.316, 8.392, 5.453], [7.673, 2.62, 12.651], [3.532, 9.233, 13.988], [2.73, 1.967, 10.859], [7.594, 6.264, 12.772], [6.318, 6.711, 5.275], [3.667, 7.937, 13.016], [1.421, 1.264, 5.529], [7.468, 9.429, 12.258], [6.534, 1.057, 5.954], [5.37, 5.598, 5.966], [3.761, 0.804, 10.35], [4.57, 5.375, 9.644], [8.986, 9.681, 12.868], [2.474, 2.123, 12.432], [9.181, 1.003, 5.595], [1.27, 0.757, 8.826], [0.921, 5.908, 15.349], [9.273, 0.723, 13.244], [0.269, 9.429, 5.729], [5.67, 9.144, 5.761], [6.774, 7.366, 10.587], [3.043, 7.345, 9.116], [2.613, 5.385, 7.57], [6.885, 4.647, 10.944], [7.86, 4.992, 8.131], [8.038, 2.604, 7.311], [3.764, 4.7, 10.856], [3.978, 0.631, 5.73], [2.709, 4.539, 6.185], [8.973, 6.053, 10.208], [2.237, 7.214, 10.525], [3.137, 3.019, 6.483], [5.168, 0.045, 8.027], [8.206, 8.943, 8.354], [0.955, 9.826, 9.535], [0.126, 0.5, 6.112], [1.202, 4.577, 5.593], [2.591, 0.856, 7.899], [3.307, 3.322, 10.213], [9.595, 8.329, 7.775], [6.825, 8.054, 6.036], [2.902, 8.228, 11.597], [2.78, 1.459, 6.398], [5.625, 9.608, 10.385], [8.992, 4.563, 5.791], [7.621, 6.099, 11.125], [10.44, 6.802, 5.801], [6.241, 1.65, 9.847], [10.389, 5.257, 6.274], [10.382, 8.917, 10.322], [3.793, 6.082, 8.41], [10.226, 9.372, 11.867], [9.405, 3.521, 9.716], [6.287, 8.644, 11.45], [3.939, 5.173, 5.298], [8.042, 10.459, 7.788], [7.034, 8.044, 7.665], [0.086, 0.824, 7.725], [4.993, 6.322, 7.367], [9.786, 8.22, 6.16], [7.77, 4.099, 6.781], [8.784, 9.04, 9.874], [9.235, 4.966, 9.0], [5.189, 0.469, 9.618], [6.305, 4.276, 6.123], [5.329, 0.082, 6.404], [8.862, 2.242, 13.76], [7.97, 1.132, 6.676], [10.423, 5.112, 7.908], [2.412, 5.655, 11.084], [0.616, 9.696, 15.125], [10.458, 3.51, 19.793], [5.811, 7.138, 23.394], [6.413, 9.365, 15.218], [5.104, 8.962, 17.791], [10.19, 8.099, 17.409], [2.991, 8.087, 16.729], [8.955, 8.546, 14.009], [8.574, 1.887, 21.631], [1.854, 8.884, 23.02], [4.44, 0.135, 21.921], [3.096, 6.632, 13.695], [9.687, 3.637, 21.921], [8.352, 6.916, 17.949], [5.852, 5.381, 21.438], [1.764, 9.91, 18.938], [6.836, 5.285, 17.785], [9.739, 7.048, 19.793], [8.253, 7.133, 23.446], [3.001, 0.134, 23.444], [3.325, 5.385, 21.632], [4.232, 5.736, 17.797], [0.56, 7.136, 23.392], [3.656, 0.561, 15.961], [5.811, 3.634, 23.396], [0.603, 8.883, 21.435], [3.002, 3.634, 23.448], [1.853, 5.384, 23.02], [8.252, 0.134, 23.444], [7.106, 8.883, 23.021], [4.501, 10.429, 19.8], [1.854, 1.882, 23.02], [1.797, 7.082, 18.858], [0.602, 5.385, 21.434], [8.122, 9.067, 18.347], [0.086, 8.844, 19.185], [6.672, 0.805, 18.654], [3.324, 1.886, 21.632], [8.576, 8.884, 21.631], [8.573, 5.385, 21.63], [7.057, 7.616, 14.489], [10.305, 1.85, 17.586], [4.419, 7.321, 19.867], [4.376, 4.479, 12.33], [8.252, 3.636, 23.448], [5.852, 1.876, 21.438], [0.824, 1.688, 19.272], [0.601, 1.876, 21.436], [2.538, 6.061, 16.724], [5.1, 2.899, 17.286], [7.104, 1.883, 23.022], [6.335, 9.233, 19.333], [5.524, 4.886, 16.271], [5.538, 5.654, 19.305], [0.509, 5.374, 19.23], [4.959, 1.888, 19.073], [4.439, 3.636, 21.924], [4.513, 9.291, 15.833], [3.002, 7.134, 23.446], [5.852, 8.882, 21.438], [5.51, 6.774, 15.4], [9.69, 0.135, 21.919], [7.104, 5.384, 23.022], [3.324, 8.884, 21.631], [0.561, 3.636, 23.39], [4.439, 7.136, 21.921], [5.812, 0.136, 23.394], [0.56, 0.135, 23.392], [9.898, 0.198, 19.739], [3.239, 8.571, 18.743], [4.856, 3.73, 19.848], [9.69, 7.135, 21.919], [2.788, 1.978, 18.693], [10.168, 3.741, 16.146], [6.373, 4.325, 12.973], [3.118, 2.599, 16.702], [8.414, 0.573, 17.164], [10.041, 3.356, 13.748], [7.751, 2.743, 10.515], [6.906, 7.208, 19.404], [10.436, 7.821, 15.372], [0.657, 7.485, 10.354], [3.527, 4.617, 15.577], [2.146, 4.486, 13.636], [9.569, 5.312, 17.869], [8.501, 2.054, 15.344], [1.611, 4.559, 17.716], [5.323, 8.01, 12.642], [8.278, 6.979, 15.912], [6.663, 4.156, 14.903], [1.958, 0.578, 14.245], [1.666, 2.715, 15.277]]}, "notes_on_the_results": {"known_limit": "Where our DFT code holds a lanthanide's 4f shell in the core, it uses pslibrary's PAW files with an added f projector. That projector was set by agreement with VASP, so a repeat in VASP isn't wholly independent. "}, "run_times": ["melt and quench of 2 cells with the learned potential PET-MAD, 64 runs (164 atoms): 2,757 to 4,960 s each on 4 vCPUs (AMD EPYC, Intel Xeon).", "r²SCAN relaxation in our DFT code, 127 runs (164 atoms): 118 to 1,465 s each on 16 vCPUs (AMD EPYC, Intel Xeon).", "HSE06 single point in our DFT code, 4 runs (164 atoms): 840 to 1,235 s each on 16 vCPUs (Intel Xeon)."]}